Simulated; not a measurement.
{"formula": "La2PdZn3Al4", "space_group": "P-4m2", "property": "optical response and colour of a metal", "method": {"name": "r²SCAN", "program": "dft", "known_error": "In our tests on 21 metals, its reflectance near 633 nm missed the measured one by 4 percentage points in the median, but by 19 to 28 in copper, TiN and AuAl₂, and in an earlier test by 38 in VN."}, "notes": ["The spectrum is that of independent particles, without local fields or spin–orbit coupling. The free electrons' damping isn't calculated, but taken as 0.1 eV. The transitions between bands are smeared by 0.1 eV, and their lifetimes, which would smooth peaks and dips, are left out.", "A reflectance is a flat surface's at normal incidence, and the colour is that of its mirror reflection in daylight. They and ε are means over polarisations. The film is free-standing and has that mean ε, and the sunlight is AM1.5G. The sphere is far smaller than the wavelength, and a value for a range is a mean over photon energy.", "r²SCAN misplaces the f levels of La, so the transitions from or to them are unreliable.", "The lowest plasmon is taken as the first energy at which ε₁ rises through zero with an ε₂ under 2, or under 5 if that zero is sharp. The strongest peak of energy loss can lie far higher. Over 8 eV ε₁ often grazes zero, so the plasmon can be many eV wide, and another zero could have counted. Its energy hasn't been tested against measurement."], "values": {"unscreened_plasma_energy_of_free_electrons_eV": 4.41, "least_unscreened_plasma_energy_over_polarisations_eV": 4.1, "polarisation_of_plasmon_and_onset": "none, as they are those of the mean ε", "lowest_plasmon_eV": 13.03, "interband_onset_eV": null, "reflectance_percent": {"450 nm": 54, "550 nm": 57, "633 nm": 58, "650 nm": 57}, "permittivity_at_633_nm": {"ε1": -2.9, "ε2": 24}, "interband_ε2": {"0.5 eV": 63, "0.75 eV": 31, "1 eV": 25, "1.25 eV": 21, "1.5 eV": 26, "2 eV": 23, "3 eV": 12, "5 eV": 8.4}, "plasmonic_quality_−ε1/ε2_at_633_nm": 0.12, "colour_CIELAB": {"L*": 80, "a*": 0, "b*": 3, "C*": 3}, "sunlight_absorbed_by_an_opaque_piece_percent": 40, "daylight_through_a_10_nm_film_percent": 23, "width_of_hyperbolic_range_eV": 0.0, "absorption_of_a_small_sphere_in_water_um2_per_um3": {"400 to 700 nm": 17, "700 to 1350 nm": 5.9}, "mean_interband_ε2_from_800_to_2500_nm": 29}, "structure": {"cell": {"a": 4.318, "c": 10.66}, "sites": [["La", "2g", 0, 0.5, 0.2473], ["Pd", "1a", 0, 0, 0], ["Zn", "1b", 0.5, 0.5, 0], ["Zn", "2g", 0, 0.5, 0.6373], ["Al", "1c", 0.5, 0.5, 0.5], ["Al", "1d", 0, 0, 0.5], ["Al", "2g", 0, 0.5, 0.8767]], "relaxed_in": "r²SCAN", "starting_structure": "a calculated one from the Alexandria database"}, "ground_state": {"method": "r²SCAN", "program": "dft", "energy_above_hull_meV_per_atom": 36, "magnetic_order": "none"}, "notes_on_the_results": {"notes": ["The free electrons' plasma energy is 4.41 eV (4.6 across c and 4.1 along c). The mean ε₁ first rises through zero at 1.33 eV, but with an ε₂ of 21 that is too damped to count as a plasmon. The lowest zero that is sharp, or has little loss, is the plasmon at 13.03 eV.", "The mean ε₂ of the transitions between bands is already over 1 at 0.3 eV, the lowest energy that is looked at, so no onset is given. A clear window, in which it stays under 1 just above the plasmon, is looked for only where the plasmon lies under 5 eV.", "At 633 nm, by axis, ε is −4.1 + 28i across c and −0.45 + 16i along c. Depending on the polarisation, it reflects 62% across c and 50% along c, a contrast of 11 points by the unrounded values.", "The absorption of a small sphere of it in water has no strong, clear peak between 0.5 and 5 eV, but rises to 63 μm² per μm³ by 5 eV. The sphere's plasmon needs ε₁ near −3.5 and a small ε₂.", "From 1.24 eV to 1.55 eV, ε₁ is negative for one polarisation and positive for another, and that is the widest of several such stretches. But to count as hyperbolic it has to be larger in size than ε₂ in both, and no such range is 0.05 eV wide. Within that stretch it comes nearest at 1.40 eV, where ε is 7.9 + 27i across c and −7.8 + 16i along c."]}, "run_times": {"this_property": ["r²SCAN single point with independent-particle optics (10 atoms, 294 k-points, 147-point k-mesh for the optics, 133 bands, k·p interpolation between the k-points): 83 s on 4 vCPUs (AMD EPYC)."]}}